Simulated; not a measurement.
{"formula": "Pr2GeO4(CN2)", "space_group": "P-1", "property": "electric field gradients and quadrupole couplings", "method": {"name": "r²SCAN", "program": "our DFT code", "known_error": "In our tests on 74 crystals, 83 quadrupole couplings of various elements lay typically 10% from the measured ones, and within 25% four times in five, though small ones can be far off."}, "notes": ["The gradients are for atoms at rest. Vzz is the tensor's principal value of largest size. A coupling is the size of eQVzz/h, for the isotope's tabulated quadrupole moment Q (Stone, IAEA, INDC(NDS)-0833, 2021). A site's number counts its element's sites in the structure's order.", "Any hyperfine field from the 4f moments of Pr is left out.", "The remaining notes are on the crystal's structure and ground state.", "Pr is calculated as trivalent, with its 4f electrons held in the core, so their moment and levels are left out. Its PAW file is pslibrary's, regenerated with an added f projector that was set by agreement with VASP.", "Pr's filled 4f level can really lie above the anions' bands, and narrow the gap greatly.", "The gap in r²SCAN is usually too narrow, unless a real 4f level lies inside it."], "caution": "Some of these results are doubtful; see the notes after them.", "structure": {"cell": {"a": 6.599, "b": 6.775, "c": 6.921, "alpha": 85.74, "beta": 72.18, "gamma": 73.7}, "sites": [["Pr", "2i", 0.0427, 0.1739, 0.2229], ["Pr", "2i", 0.4299, 0.2624, 0.6656], ["Ge", "2i", 0.4572, 0.7941, 0.8197], ["C", "2i", 0.0671, 0.6745, 0.3097], ["O", "2i", 0.2116, 0.9947, 0.8869], ["O", "2i", 0.3529, 0.1086, 0.3797], ["O", "2i", 0.3783, 0.6297, 0.6891], ["O", "2i", 0.3938, 0.2764, 0.0104], ["N", "2i", 0.0208, 0.4388, 0.7439], ["N", "2i", 0.1477, 0.7947, 0.367]], "relaxed_in": "r²SCAN", "starting_structure": "a calculated one from the Open Quantum Materials Database"}, "values": {"sites": {"Pr1": {"Vzz_1e21_V_per_m2": null}, "Pr2": {"Vzz_1e21_V_per_m2": null}, "Ge": {"Vzz_1e21_V_per_m2": -7.86, "asymmetry": 0.49, "isotope": "73Ge", "quadrupole_coupling_size_MHz": 37.3, "highest_NQR_line_MHz": 6.09}, "C": {"Vzz_1e21_V_per_m2": -4.16, "asymmetry": 0.09}, "O1": {"Vzz_1e21_V_per_m2": 7.49, "asymmetry": 0.16, "isotope": "17O", "quadrupole_coupling_size_MHz": 4.64, "highest_NQR_line_MHz": 1.38}, "O2": {"Vzz_1e21_V_per_m2": 6.03, "asymmetry": 0.1, "isotope": "17O", "quadrupole_coupling_size_MHz": 3.74, "highest_NQR_line_MHz": 1.12}, "O3": {"Vzz_1e21_V_per_m2": 7.52, "asymmetry": 0.11, "isotope": "17O", "quadrupole_coupling_size_MHz": 4.66, "highest_NQR_line_MHz": 1.39}, "O4": {"Vzz_1e21_V_per_m2": 9.38, "asymmetry": 0.15, "isotope": "17O", "quadrupole_coupling_size_MHz": 5.81, "highest_NQR_line_MHz": 1.73}, "N1": {"Vzz_1e21_V_per_m2": 0.89, "asymmetry": 0.86, "Vzz_axis": "towards a neighbouring C", "isotope": "14N", "quadrupole_coupling_size_MHz": 0.442, "highest_NQR_line_MHz": 0.426}, "N2": {"Vzz_1e21_V_per_m2": 1.47, "asymmetry": 0.25, "Vzz_axis": "towards a neighbouring C", "isotope": "14N", "quadrupole_coupling_size_MHz": 0.725, "highest_NQR_line_MHz": 0.589}}}, "ground_state": {"method": "r²SCAN", "program": "our DFT code", "energy_above_hull_meV_per_atom": 7, "magnetic_order_without_4f_moments": "none"}, "notes_on_the_results": {"notes": ["In 10²¹ V/m², Vzz comes out as +10.7 (asymmetry 0.58) at Pr1 and −8.12 (asymmetry 0.79) at Pr2. That isn't given as a value, since the 4f electrons are frozen as a round shell, which leaves out their own gradient.", "By Löwdin's projections, N1's p orbital along the axis of Vzz holds 1.34 electrons, and the two across it 1.39 each on average; N2's p orbital along the axis of Vzz holds 1.33 electrons, and the two across it 1.41 each on average. These counts move charge from anions to cations, so they compare only between sites with like neighbours, and to about 0.03 electron. In our tests an imbalance of under 0.2 electron followed the gradient poorly.", "Where the asymmetry is near 1, Vzz's sign and axis say little."]}, "run_times": {"this_property": ["Our DFT code, r²SCAN single point with electric field gradients (20 atoms, 150 k-points): 17 s on 16 vCPUs (Intel Xeon).", "Our DFT code, r²SCAN single point (20 atoms, 150 k-points): 12 s on 16 vCPUs (AMD EPYC).", "Together these used 7.7 vCPU-minutes."]}}